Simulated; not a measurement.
{"material": "Hf0.5Zr0.5O2 with Al on 6.25% of the cation sites, compensating vacancies on 1.56% of the O sites and uncompensated vacancies on 1.56% of the O sites, stress-free", "series": ["Hf0.5Zr0.5O2 with 2 Al on cation sites, 1 anion vacancy and n uncompensated anion vacancies, in a cell of 32 formula units, stress-free: the number n changes", "Fluorite oxides with 2 Al on cation sites, 1 anion vacancy and 1 uncompensated anion vacancy, in a cell of 32 formula units, stress-free: the host changes", "Hf0.5Zr0.5O2 with 2 X on cation sites, 1 anion vacancy and 1 uncompensated anion vacancy, in a cell of 32 formula units, stress-free: the element X changes"], "method": "Plane-wave PAW DFT in our DFT code, with static nuclei, in a neutral periodic cell of 32 formula units, Hf15Zr15Al2O62. Structures were searched with the learned potential PET-MAD, which also proposed the steps, and relaxed on r²SCAN+rVV10's forces at the k-point (¼, ¼, ¼). Values in r²SCAN, PBEsol and LDA are each relaxed again in that functional, on its own lattice, and HSE06's are single points on the r²SCAN+rVV10 structures. Energies, gaps and charges are taken on four k-points that include Γ, after a search for lower electronic states, which also tries spin in the main method, and in the others if the gap is narrow. A gap is between the last filled and the first empty level there, a defect's included. The smooth cutoff is centred at 570 eV, or 510 eV in HSE06. The cell's edges are free and its angles held. The polar phase's long axis is a, its polar and spacer layers alternate along b, and its polar axis is c. Space groups are those of the pure oxides. The starting state was tested for a plateau by relaxing its atoms further, towards 0.001 eV/Å, and then its cell if they moved, and any fall of over 0.5 meV per formula unit was kept. The reversed states and any minimum on a route weren't tested so. The cations are in one fixed quasi-random arrangement. Coordinations are Hoppe's effective ones, with their weighted bond lengths. The dopants' and vacancies' sites aren't searched again in the reversed state, so it can differ in energy. Uniform reversal is a climbing elastic band on which the rows of anions along c are held in step, as is the ions' net shift along a and b. The atoms are otherwise free. A barrier is its top over the starting state. That top wasn't tested for a second unstable direction, so a lower way may lie beside it. The polarisation is half the charge that a reversal moves along c, by Berry phases. Those phases, and the images' and the reversed state's energies, are at (¼, ¼, ¼). The steepest slope is the field along c at which the band's own path would run downhill throughout. Nothing is relaxed in a field, so it only estimates the intrinsic coercive field. Real films switch by nuclei and moving walls, at lower fields.", "known_errors": ["The checks against measurements give mean differences, for r²SCAN+rVV10 unless another method is named. Our marks were set beforehand. A value's is in brackets, and changes between compositions or stresses have to be within 50% of their size, with 80% going the right way.", "The polarisation by the tetragonal route, against spontaneous ones inferred from Y-doped HfO2 films: 12% off on 3 values (mark 20%). This met our marks.", "That polarisation, against √3 times the remanent one of (111) HfO2 films with Ce, Y or Zr: 2.1 times as large on 5 values (mark 20%); the changes are 46% off; 2 of 2 go the right way. This missed our marks. A remanent value counts only the part of a film that is polar and switches.", "The steepest slope of a uniform reversal's energy against its polarisation, on the route where it's least, against the coercive fields along c of (111) HfO2 films with Ce, Y or Zr: 7.7 times as large on 5 values (mark 50%). This missed our marks. Films switch by nuclei and moving walls.", "Barriers have no measured values. Other dopants weren't checked, nor the effects of vacancies or strain.", "VASP's r²SCAN+rVV10 differs by 4% on 22 barriers (of 74 meV per formula unit on average).", "In undoped crystals, on 24 barriers (of 106 meV per formula unit on average), the differences from the RPA are 5% for r²SCAN+rVV10, 7% for r²SCAN, 5% for PBEsol, 9% for LDA and 12% for HSE06.", "The free path is searched twice, the second time harder, and the lower sound one is kept. ", "Our DFT code warns that the Berry phases' mesh is coarse, but 2×2×4 k-points changed 15 polarisations by 0.3% at most.", "Another quasi-random arrangement of the dopants changed 48 uniform barriers by 11% on average, and 37 meV per formula unit at most."], "doubts": ["Some of these results are doubtful; see the notes after them."], "starting_state": {"r²SCAN+rVV10": {"a_b_c_A": [5.231, 5.013, 5.04], "volume_per_cation_site_A3": 33.03, "by_element": {"Al": {"coordination": 5.0, "bond_A": 1.9, "bader_charge_e": 2.59}, "Hf": {"coordination": 6.5, "bond_A": 2.128, "bader_charge_e": 2.69}, "Zr": {"coordination": 6.5, "bond_A": 2.135, "bader_charge_e": 2.64}, "O": {"coordination": 3.3, "bond_A": 2.113, "bader_charge_e": -1.37}}, "mean_anion_shifts_from_fluorite_A": {"tetragonal_along_a": 0.355, "polar_along_c": 0.254, "antipolar_along_c": 0.257}}, "gap_eV": {"r²SCAN+rVV10": 1.55, "HSE06": 2.14}}, "uniform_reversal": {"by the tetragonal structure": {"motion": "The threefold oxygens go back through their fluorite sites, and the same layers end polar.", "barrier_meV_per_formula_unit": {"r²SCAN+rVV10": 62.9, "r²SCAN": 60.5, "PBEsol": 62.1, "LDA": 64.0, "HSE06": 60.0}, "polarisation_uC_per_cm2": {"r²SCAN+rVV10": 49.9, "r²SCAN": 47.7, "PBEsol": 51.1, "LDA": 53.3}, "steepest_slope_as_a_field_there_and_back_MV_per_cm": {"r²SCAN+rVV10": [11.6, 4.3], "r²SCAN": [12.2, 5.3], "PBEsol": [11.1, 5.4], "LDA": [9.7, 4.9]}, "reversed_state's_energy_meV_per_formula_unit": {"r²SCAN+rVV10": 54.9, "r²SCAN": 53.8, "PBEsol": 51.2, "LDA": 54.4}, "r²SCAN+rVV10": {"tetragonal_minimum": "a distorted one, in which only 53% of the Hf and Zr that could have eight bonds keep them", "anions'_mean_travel_against_the_cations_A": 0.503, "effective_charge_of_an_anion_over_that_travel_e": -2.11, "images": {"charge_switched_uC_per_cm2": [0.0, 8.8, 16.8, 23.9, 29.4, 48.3, 53.0, 60.7, 69.3, 78.1, 86.0, 93.4, 99.9], "energy_meV_per_formula_unit": [0.0, 11.8, 30.1, 38.4, 39.3, 30.8, 28.3, 33.9, 46.4, 58.9, 63.1, 59.2, 54.9], "largest_force_left_eV_per_A": 0.07}}, "top": {"r²SCAN+rVV10": {"a_b_c_A": [5.224, 5.048, 5.045], "volume_per_cation_site_A3": 33.26, "by_element": {"Al": {"coordination": 4.3, "bond_A": 1.882, "bader_charge_e": 2.59}, "Hf": {"coordination": 6.4, "bond_A": 2.116, "bader_charge_e": 2.73}, "Zr": {"coordination": 6.2, "bond_A": 2.135, "bader_charge_e": 2.61}, "O": {"coordination": 3.2, "bond_A": 2.107, "bader_charge_e": -1.38}}, "mean_anion_shifts_from_fluorite_A": {"tetragonal_along_a": 0.334, "polar_along_c": -0.171, "antipolar_along_c": -0.153}}, "gap_eV": {"r²SCAN+rVV10": 1.46, "HSE06": 2.07}}}, "with the layers changing roles": {"motion": "The spacer layers turn polar as the polar ones turn into spacers. Halfway is the Pbcn structure, or the tetragonal one where the antipolar shift vanishes.", "barrier_meV_per_formula_unit": {"r²SCAN+rVV10": 53.0, "PBEsol": 50.9, "LDA": 50.0, "HSE06": 51.6}, "polarisation_uC_per_cm2": {"r²SCAN+rVV10": 48.7, "r²SCAN": 46.8, "PBEsol": 49.9, "LDA": 51.9}, "steepest_slope_as_a_field_there_and_back_MV_per_cm": {"PBEsol": [10.2, 5.6], "LDA": [9.7, 4.5]}, "reversed_state's_energy_meV_per_formula_unit": {"r²SCAN+rVV10": 39.7, "r²SCAN": 37.5, "PBEsol": 36.1, "LDA": 39.5}, "no_field": "In r²SCAN+rVV10 and r²SCAN the band takes another way, or is too irregular for one.", "antipolar_shift_near_halfway_A": {"r²SCAN+rVV10": 0.02, "r²SCAN": 0.02, "PBEsol": 0.02, "LDA": 0.02}, "r²SCAN+rVV10": {"anions'_mean_travel_against_the_cations_A": 0.487, "effective_charge_of_an_anion_over_that_travel_e": -2.13, "images": {"charge_switched_uC_per_cm2": [0.0, -0.2, 4.1, 9.2, 15.1, 20.4, 30.7, 41.6, 51.4, 54.0, 50.6, 50.5, 56.4, 70.6, 77.4, 86.5, 92.3, 97.4], "energy_meV_per_formula_unit": [0.0, 0.0, 2.8, 12.1, 25.2, 35.6, 48.3, 45.5, 38.1, 39.8, 38.7, 37.9, 39.7, 51.1, 53.1, 49.0, 42.9, 39.7], "largest_force_left_eV_per_A": 0.93}}, "top": {"r²SCAN+rVV10": {"a_b_c_A": [5.204, 5.04, 5.047], "volume_per_cation_site_A3": 33.1, "by_element": {"Al": {"coordination": 4.7, "bond_A": 1.895, "bader_charge_e": 2.59}, "Hf": {"coordination": 6.3, "bond_A": 2.118, "bader_charge_e": 2.73}, "Zr": {"coordination": 6.2, "bond_A": 2.138, "bader_charge_e": 2.61}, "O": {"coordination": 3.2, "bond_A": 2.109, "bader_charge_e": -1.38}}, "mean_anion_shifts_from_fluorite_A": {"tetragonal_along_a": 0.312, "polar_along_c": -0.122, "antipolar_along_c": 0.121}}, "gap_eV": {"r²SCAN+rVV10": 1.67, "HSE06": 2.32}}}, "across the cation planes": {"motion": "The threefold oxygens go on through a plane of cations, by the Pbcm structure. That moves charge the opposite way to the other two routes.", "barrier_meV_per_formula_unit": {"r²SCAN+rVV10": 143.9, "r²SCAN": 155.8, "PBEsol": 141.9, "LDA": 137.7, "HSE06": 170.9}, "polarisation_uC_per_cm2": {"r²SCAN+rVV10": 71.5, "r²SCAN": 73.2, "PBEsol": 70.3, "LDA": 69.9}, "steepest_slope_as_a_field_there_and_back_MV_per_cm": {"r²SCAN+rVV10": [16.2, 14.3], "r²SCAN": [17.1, 15.2], "PBEsol": [17.0, 14.8], "LDA": [17.6, 15.4]}, "reversed_state's_energy_meV_per_formula_unit": {"r²SCAN+rVV10": 33.0, "r²SCAN": 30.2, "PBEsol": 29.2, "LDA": 31.5}, "r²SCAN+rVV10": {"anions'_mean_travel_against_the_cations_A": 0.75, "effective_charge_of_an_anion_over_that_travel_e": -2.03, "images": {"charge_switched_uC_per_cm2": [0.0, 5.6, 12.4, 20.9, 30.8, 41.8, 53.8, 66.6, 72.6, 90.4, 103.4, 113.7, 122.9, 131.2, 138.0, 142.9], "energy_meV_per_formula_unit": [0.0, 5.1, 21.8, 49.6, 81.7, 111.4, 132.4, 142.7, 143.8, 135.1, 119.5, 100.2, 74.7, 50.9, 36.7, 33.0], "largest_force_left_eV_per_A": 0.08}}, "top": {"r²SCAN+rVV10": {"a_b_c_A": [5.25, 4.951, 4.973], "volume_per_cation_site_A3": 32.31, "by_element": {"Al": {"coordination": 4.8, "bond_A": 1.891, "bader_charge_e": 2.58}, "Hf": {"coordination": 6.2, "bond_A": 2.123, "bader_charge_e": 2.68}, "Zr": {"coordination": 6.1, "bond_A": 2.126, "bader_charge_e": 2.63}, "O": {"coordination": 3.1, "bond_A": 2.094, "bader_charge_e": -1.37}}, "mean_anion_shifts_from_fluorite_A": {"tetragonal_along_a": 0.38, "polar_along_c": 0.626, "antipolar_along_c": 0.632}}, "gap_eV": {"r²SCAN+rVV10": 1.32, "HSE06": 1.91}}}}, "easiest_uniform_route": {"r²SCAN+rVV10": "with the layers changing roles", "PBEsol": "with the layers changing roles", "LDA": "with the layers changing roles", "HSE06": "with the layers changing roles"}, "lowest_free_path_found": {"no_result": "PET-MAD would relax an uncompensated vacancy as a charged one, so it searched for a free path with those filled. "}, "changes": {"from": "Hf0.5Zr0.5O2 with Al on 6.25% of the cation sites and compensating vacancies on 1.56% of the O sites, stress-free", "the barrier to uniform reversal by the tetragonal structure, in meV per formula unit": {"r²SCAN+rVV10": 13.7, "r²SCAN": 14.7, "PBEsol": 16.2, "LDA": 15.9, "HSE06": 15.3, "methods_agree_on_the_sign": "yes"}, "the barrier to uniform reversal with the layers changing roles, in meV per formula unit": {"r²SCAN+rVV10": 9.9, "PBEsol": 8.1, "LDA": 6.0, "HSE06": 11.0, "methods_agree_on_the_sign": "yes among these, but there is no value in r²SCAN"}, "the barrier to uniform reversal across the cation planes, in meV per formula unit": {"r²SCAN+rVV10": 2.5, "r²SCAN": 1.1, "PBEsol": 1.6, "LDA": 1.7, "HSE06": 0.1, "methods_agree_on_the_sign": "too close to tell"}, "the polarisation that reverses by the tetragonal structure, in μC/cm²": {"r²SCAN+rVV10": 6.8, "r²SCAN": 7.1, "PBEsol": 6.7, "LDA": 6.3, "methods_agree_on_the_sign": "yes"}, "the polarisation that reverses across the cation planes, in μC/cm²": {"r²SCAN+rVV10": -1.3, "r²SCAN": -1.2, "PBEsol": -1.3, "LDA": -1.4, "methods_agree_on_the_sign": "yes"}}, "r²SCAN+rVV10_structure_at_the_top_with_the_layers_changing_roles": {"cell_A": [[10.409, 0.0, 0.0], [0.0, 10.081, 0.0], [0.0, 0.0, 10.094]], "fractional_positions": {"Al": "0.0087 0.0100 0.0196; 0.2256 0.5141 0.2693", "Hf": "0.0155 0.9989 0.5243; 0.9938 0.2533 0.7782; 0.0180 0.4973 0.5236; 0.9911 0.7559 0.2666; 0.2615 0.2618 0.5174; 0.2561 0.7445 0.5049; 0.4990 0.2506 0.2828; 0.4868 0.2487 0.7752; 0.5091 0.4879 0.0169; 0.5189 0.4869 0.5323; 0.5004 0.7534 0.2855; 0.7409 0.9953 0.7822; 0.7555 0.2484 0.0269; 0.7688 0.2517 0.5309; 0.7464 0.7524 0.0289", "Zr": "0.9918 0.2466 0.2638; 0.0068 0.5019 0.0273; 0.9893 0.7697 0.7828; 0.2406 0.0029 0.2640; 0.2392 0.9943 0.7713; 0.2586 0.2697 0.0360; 0.2470 0.4965 0.7761; 0.2314 0.7622 0.0084; 0.4966 0.9975 0.0252; 0.5099 0.9897 0.5305; 0.4865 0.7536 0.7754; 0.7422 0.9957 0.2746; 0.7446 0.4977 0.2759; 0.7487 0.4953 0.7787; 0.7686 0.7523 0.5305", "O": "0.1541 0.1201 0.1226; 0.0891 0.1154 0.3745; 0.1720 0.1065 0.6157; 0.0736 0.0913 0.8718; 0.1038 0.3728 0.1471; 0.1659 0.3894 0.3928; 0.1119 0.3611 0.6464; 0.1426 0.3674 0.8965; 0.1508 0.6221 0.1411; 0.0925 0.6266 0.3859; 0.1755 0.6033 0.6242; 0.0959 0.6268 0.8865; 0.0843 0.8785 0.1216; 0.1475 0.8709 0.3864; 0.1069 0.8636 0.6459; 0.4068 0.1476 0.1276; 0.3355 0.1395 0.3692; 0.4188 0.1397 0.6221; 0.3293 0.1410 0.8784; 0.3487 0.4245 0.1517; 0.4143 0.3668 0.4146; 0.3612 0.3818 0.6546; 0.3929 0.3757 0.9013; 0.3366 0.6352 0.3457; 0.4179 0.6340 0.6250; 0.3494 0.6254 0.9091; 0.3475 0.8650 0.1462; 0.3972 0.8771 0.3999; 0.3551 0.8754 0.6439; 0.3789 0.8813 0.8957; 0.6560 0.1092 0.1244; 0.5839 0.0993 0.3739; 0.6741 0.0980 0.6199; 0.5804 0.1026 0.8720; 0.6026 0.3651 0.1483; 0.6578 0.3593 0.3980; 0.6144 0.3542 0.6532; 0.6397 0.3668 0.9043; 0.6245 0.6221 0.1334; 0.5874 0.6011 0.3801; 0.6752 0.5992 0.6221; 0.5903 0.6068 0.8722; 0.5925 0.8721 0.1506; 0.6459 0.8556 0.3985; 0.6095 0.8577 0.6535; 0.6367 0.8641 0.9027; 0.9075 0.1207 0.1179; 0.8367 0.1408 0.3738; 0.9242 0.1448 0.6219; 0.8246 0.1568 0.8616; 0.8515 0.3717 0.1499; 0.9073 0.3829 0.3966; 0.8645 0.3855 0.6497; 0.8959 0.3884 0.9001; 0.8913 0.6232 0.1338; 0.8406 0.6395 0.3772; 0.9244 0.6432 0.6292; 0.8382 0.6474 0.8804; 0.8366 0.8589 0.1637; 0.9005 0.8841 0.4006; 0.8591 0.8889 0.6547; 0.8955 0.9005 0.9146"}}, "notes_on_the_results": {"doubts": ["In r²SCAN, the top of the route with the layers changing roles didn't settle, so it has no value there."]}, "run_times": ["tighter r²SCAN+rVV10 relaxations of the phases in our DFT code, 4 runs (94 atoms): 67 to 772 s each on 8 vCPUs (AMD EPYC, Intel Xeon).", "one route's r²SCAN+rVV10 relaxations and elastic bands in our DFT code, with starts and steps from PET-MAD, 4 runs (94 atoms): 3,422 to 10,824 s each on 8 vCPUs (AMD EPYC).", "a search for paths with PET-MAD, and its r²SCAN+rVV10 saddles in our DFT code, 2 runs (94 atoms): 1,775 to 2,364 s each on 16 vCPUs (AMD EPYC).", "r²SCAN+rVV10 single points in our DFT code, with a search for lower electronic states and Bader charges (94 atoms): 1,811 s on 16 vCPUs (AMD EPYC).", "the phases, bands and saddle relaxed again in r²SCAN, in our DFT code, with steps from PET-MAD (94 atoms): 9,065 s on 8 vCPUs (AMD EPYC).", "tighter r²SCAN relaxations of the phases in our DFT code (94 atoms): 285 s on 8 vCPUs (AMD EPYC).", "r²SCAN single points in our DFT code, with a search for lower electronic states (94 atoms): 379 s on 16 vCPUs (AMD EPYC).", "the phases, bands and saddle relaxed again in PBEsol, in our DFT code, with steps from PET-MAD (94 atoms): 6,625 s on 8 vCPUs (AMD EPYC).", "tighter PBEsol relaxations of the phases in our DFT code (94 atoms): 416 s on 8 vCPUs (Intel Xeon).", "PBEsol single points in our DFT code, with a search for lower electronic states (94 atoms): 115 s on 16 vCPUs (Intel Xeon 6975P-C).", "the phases, bands and saddle relaxed again in LDA, in our DFT code, with steps from PET-MAD (94 atoms): 3,901 s on 8 vCPUs (AMD EPYC).", "tighter LDA relaxations of the phases in our DFT code (94 atoms): 318 s on 8 vCPUs (Intel Xeon).", "LDA single points in our DFT code, with a search for lower electronic states (94 atoms): 121 s on 16 vCPUs (AMD EPYC).", "HSE06 single points in our DFT code, with a search for lower electronic states (94 atoms): 221 s on one H200.", "r²SCAN+rVV10 single points in our DFT code, with a search for lower electronic states and Berry phases (94 atoms): 1,885 s on 16 vCPUs (AMD EPYC).", "r²SCAN single points in our DFT code, with a search for lower electronic states and Berry phases (94 atoms): 1,822 s on 16 vCPUs (AMD EPYC).", "PBEsol single points in our DFT code, with a search for lower electronic states and Berry phases (94 atoms): 509 s on 16 vCPUs (AMD EPYC).", "LDA single points in our DFT code, with a search for lower electronic states and Berry phases (94 atoms): 427 s on 16 vCPUs (AMD EPYC)."]}